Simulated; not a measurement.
{"formula": "GeO2", "space_group": "P4_2/mnm", "property": "a dopant's or impurity's charge states, levels and formation energy", "of": {"defect": "Mg on Ge's site"}, "series": ["Guests on Ge's site in GeO2 (P4_2/mnm)", "Mg on Ge's site in different crystals"], "results": {"r²SCAN": {"method": {"name": "r²SCAN supercell at one k-point, searched from several starting structures in PBEsol, corrected for its size, and set against HSE06's band edges, with the energies of the states that are stable or nearly so from a larger supercell of 234 atoms", "program": "VASP 6.6.1 for the supercells and the alignment of the band edges, and our DFT code for the host's permittivities, gap in HSE06 and competing phases, with our own scripts for the search, the relaxations and the size correction", "known_error": "As it's run here, against 16 measured levels of s and p elements on a site (12 in Si or Ge), this method was 0.09 eV off on average, or 7% of the gap (34% at worst), where guessing mid-gap is 31% off. That passed our mark. It gave no value for 2 more. The tests of the method as it's run here weren't blind: the calculation, and our rules for which values count, were refined after results on those cases had been seen, though nothing was fitted to them. Localised holes have come out as much as 0.8 eV too deep, which for Zn in Ga₂O₃ was 108% of the measured depth. Formation energies were checked only for 8 interstitial 3d metals in Si, and were 0.43 eV (16%) from measured ones on average, and mostly too low.", "formation_energies": "They are VASP's, all lowered by 0.06 eV, which is our DFT code's difference from it on single points at a charge of −2, each with its own elements. That is because VASP's PAW files here are lighter."}, "values": {"host_band_gap_in_HSE06_eV": 3.76, "stable_charges": [0, -1, -2], "further_charges_may_be_stable": true, "transition_levels": [{"charges": "0/-1", "above_valence_band_eV": null, "below_conduction_band_eV": null}, {"charges": "-1/-2", "rests_on": "the carrier's orbital in the distorted cell without it, which avoids self-interaction", "above_valence_band_eV": 1.32, "below_conduction_band_eV": 2.43, "kind": "hole localised at the defect"}], "formation_energy_with_fermi_level_at_valence_band_top_eV": {"0": null, "-1": 4.64, "-2": 5.96}, "formation_energy_with_fermi_level_in_mid_gap_eV": 2.21, "growth_for_these_energies": {"favours_the_defect": "most", "chemical_potentials_from_elements_at_0_K_eV": {"Mg": -5.21, "Ge": -3.25}, "in_equilibrium_with": ["O₂ gas at 1000 K and 1 bar", "solid MgGeO₃ from the Materials Project"]}, "unpaired_electrons": {"-1": 1, "-2": 0}, "capture_of_a_carrier": {"charge_before": -1, "captures": "electron", "zero_phonon_line_eV": 2.43, "relaxation_energy_eV": 1.15, "mean_phonon_energy_meV": 65, "huang_rhys_factor": 17.8, "classical_barrier_to_nonradiative_capture_eV": 0.36, "emission_peak_if_radiative_eV": 1.28, "emission_width_at_300_K_eV": 0.7}}, "bader_charges": {"method": "Bader's partition of r²SCAN's density in our DFT code, on VASP's structures and spins, in units of e. They are usually much smaller than formal charges.", "by_the_cell's_charge": {"−2": {"guest": 1.76, "atom_that_it_replaces": 2.61, "nearest_neighbours": [{"element": "O", "count": 6, "mean_charge": -1.36, "in_the_perfect_crystal": -1.3}]}}}, "second_code": {"method": "Our DFT code repeated the stable states in r²SCAN as single points on VASP's structures and spins, with its own PAW files and its own energies of the elements. It then searched each for a lower electronic state, with the spin free and the atoms held. The structures, the band edges, any change in a larger supercell and any hydrogen-like estimate are taken from the first calculation, so those aren't checked. For a localised carrier only the closed shell at its structure was repeated, since its energy is taken from that.", "levels_above_valence_band": {"(−1/−2)": {"VASP_eV": 1.32, "dft_eV": 1.28, "difference_as_percent_of_the_gap": -1.2}}, "formation_energy_from_the_elements_in_mid_gap": {"VASP_eV": 0.31, "dft_eV": 0.25, "difference_as_percent": -18.7}, "search_by_charge": {"−2": "It found no state more than 0.05 eV lower."}}}, "HSE06": {"method": {"name": "HSE06 supercell at one k-point, with the atoms relaxed from where r²SCAN left them after a search in PBEsol, and also from where the other hybrid did, and corrected for its size, with r²SCAN's changes of energy in a larger supercell of 234 atoms", "program": "Our DFT code, after the semilocal runs in VASP 6.6.1, with our own scripts for the search, the relaxations and the size correction", "known_error": "As it's run here, against 18 measured levels of s and p elements on a site (13 in Si or Ge), this method was 0.08 eV off on average, or 9% of the gap (36% at worst), and mostly too high, where guessing mid-gap is 32% off. That passed our mark. The tests of the method as it's run here weren't blind: the calculation, and our rules for which values count, were refined after results on those cases had been seen, though nothing was fitted to them. It usually binds a localised hole less deeply than the study in r²SCAN does."}, "values": {"host_band_gap_eV": 3.78, "stable_charges": [0, -1, -2], "further_charges_may_be_stable": true, "transition_levels": [{"charges": "0/-1", "above_valence_band_eV": 0.5, "below_conduction_band_eV": 3.28}, {"charges": "-1/-2", "above_valence_band_eV": 0.81, "below_conduction_band_eV": 2.97}], "capture_of_a_carrier": {"charge_before": -1, "captures": "electron", "zero_phonon_line_eV": 2.97, "relaxation_energy_eV": 1.34, "mean_phonon_energy_meV": 62, "huang_rhys_factor": 21.8, "classical_barrier_to_nonradiative_capture_eV": 0.49, "emission_peak_if_radiative_eV": 1.63, "emission_width_at_300_K_eV": 0.74}}}, "DD-RSH-CAM": {"method": {"name": "DD-RSH-CAM supercell at one k-point, with the atoms relaxed from where r²SCAN left them after a search in PBEsol, and also from where the other hybrid did, and corrected for its size, with r²SCAN's changes of energy in a larger supercell of 234 atoms", "program": "Our DFT code, after the semilocal runs in VASP 6.6.1, with our own scripts for the search, the relaxations and the size correction", "known_error": "As it's run here, against 16 measured levels of s and p elements on a site (13 in Si or Ge), this method was 0.10 eV off on average, or 10% of the gap (42% at worst), and mostly too high, where guessing mid-gap is 31% off. That passed our mark. It gave no value for 2 more. The tests of the method as it's run here weren't blind: the calculation, and our rules for which values count, were refined after results on those cases had been seen, though nothing was fitted to them. Localised holes have come out over 1 eV too deep, which for Li in MgO is over 150% of the measured depth."}, "values": {"host_band_gap_eV": 5.19, "stable_charges": [0, -1, -2], "further_charges_may_be_stable": true, "transition_levels": [{"charges": "0/-1", "above_valence_band_eV": 1.71, "below_conduction_band_eV": 3.48}, {"charges": "-1/-2", "above_valence_band_eV": 2.04, "below_conduction_band_eV": 3.16}], "capture_of_a_carrier": {"charge_before": -1, "captures": "electron", "zero_phonon_line_eV": 3.16, "relaxation_energy_eV": 1.52, "mean_phonon_energy_meV": 61, "huang_rhys_factor": 24.9, "classical_barrier_to_nonradiative_capture_eV": 0.44, "emission_peak_if_radiative_eV": 1.64, "emission_width_at_300_K_eV": 0.79}}}}, "agreement": "The functionals r²SCAN, HSE06 and DD-RSH-CAM agree that this defect can turn negative (an acceptor level), and that it is stable at a charge of 0, −1 and −2. A level counts here however deep it is, and needn't dope the crystal. Further charges may be stable in each. Of the levels that can be compared, (0/−1) differs most: HSE06 and DD-RSH-CAM put it 13% and 33% of the way up their gaps, and differ by 20% of the gap. Levels that aren't settled in r²SCAN are left out of this comparison, and may differ more. These results aren't independent: the hybrids start from r²SCAN's structures and spins, or from each other's, and try no other charge, and r²SCAN takes HSE06's band edges. At a charge of 0 their spins differ, with a net moment of 0 μB in HSE06 and 2 μB in DD-RSH-CAM.", "formation_energy_from_the_elements_in_mid_gap": {"about": "The guest comes from its element at 0 K, and any atom that it replaces returns to its own, so no compound limits their chemical potentials. The Fermi level is in the middle of HSE06's gap, and each method has its own lowest charge there. The elements have r²SCAN's structures and magnetic orders in each method, but for weak moments and moves worth under 0.05 eV, and any change that r²SCAN found in a larger supercell is added in each. Unless it's noted otherwise, the r²SCAN and rev-vdW-DF2 values are VASP's, shifted by our DFT code's difference from it on single points in r²SCAN. The HSE06 value comes from the same code and supercells as its levels, with no dispersion forces. The rev-vdW-DF2 value comes from single points in VASP on r²SCAN's structures and spins, at each charge within 0.5 eV of the lowest in r²SCAN. HSE06's and rev-vdW-DF2's formation energies haven't been checked against measurements.", "r²SCAN": {"program": "VASP, shifted towards our DFT code", "charge": -2, "energy_eV": 0.25}, "HSE06": {"program": "our DFT code", "charge": -2, "energy_eV": 0.34, "by_charge_with_fermi_level_at_valence_band_top_eV": {"0": 2.81, "−1": 3.31, "−2": 4.11}}, "rev-vdW-DF2": {"program": "VASP, shifted towards our DFT code", "charge": -2, "energy_eV": 0.36}, "agreement": {"on_the_sign": "they agree", "spread_eV": 0.11, "spread_as_percent_of_the_mean_size": 35}}, "explaining_quantities": {"about": "These are for the first supercell, and the charges that came out stable, except those whose energy is only an estimate. Each functional relaxes from the last one's structure, and stops once it's predicted to gain under 8 meV more (16 in r²SCAN, after its first step), so distances may be a few hundredths of an Å off its own minimum, or still the last one's. One k-point can split bonds that should be equal, by as much as 6% for a soft centre in a narrow gap, and so a splitting of that size doesn't show a real distortion. A guest's move off its site may be false too. Orbitals are Kohn–Sham ones at the supercell's one k-point, which misses the band edges, and count from that functional's own valence-band top with no correction for the cell's charge, so they aren't transition levels. The nearest atoms needn't all be bonded.", "host_band_edges_on_r²SCAN's_structure_with_the_mean_potentials_aligned": {"r²SCAN": {"valence_band_top_eV": 0.0, "conduction_band_bottom_eV": 2.48}, "HSE06": {"valence_band_top_eV": -0.94, "conduction_band_bottom_eV": 2.82}}, "host_static_permittivity_in_r²SCAN_principal_values": [10.5, 14.3, 14.3], "r²SCAN": {"moments_and_shares": "within VASP's atomic spheres", "nearest_atoms_of_the_replaced_atom_Å": {"O": [1.88, 1.88, 1.88, 1.88, 1.9, 1.9]}, "by_charge": {"-1": {"nearest_atoms_Å": {"O": [1.93, 1.96, 1.97, 1.97, 1.97, 2.05]}, "guest_off_its_site_Å": 0.06, "largest_move_of_a_host_atom_Å": 0.12, "percent_of_the_trapped_carrier_on_the_guest": 0}, "-2": {"nearest_atoms_Å": {"O": [1.97, 1.97, 1.97, 1.97, 1.98, 1.98]}, "guest_off_its_site_Å": 0.0, "largest_move_of_a_host_atom_Å": 0.09, "the_cell's_moment_μB": 0, "highest_filled_orbital": {"eV": 0.06, "percent_on_the_guest": 0}, "lowest_empty_orbital": {"eV": 3.66, "percent_on_the_guest": 0}}}}, "HSE06": {"moments_and_shares": "Hirshfeld's and Voronoi's, in our DFT code", "nearest_atoms_of_the_replaced_atom_Å": {"O": [1.88, 1.88, 1.88, 1.88, 1.91, 1.91]}, "by_charge": {"0": {"nearest_atoms_Å": {"O": [1.97, 1.97, 1.98, 1.98, 2.02, 2.02]}, "guest_off_its_site_Å": 0.0, "largest_move_of_a_host_atom_Å": 0.14, "the_cell's_moment_μB": 0, "highest_filled_orbital": {"eV": -0.18, "percent_on_the_guest": 0}, "lowest_empty_orbital": {"eV": 1.35, "percent_on_the_guest": 1}}, "-1": {"nearest_atoms_Å": {"O": [1.94, 1.98, 1.98, 1.99, 1.99, 2.06]}, "guest_off_its_site_Å": 0.07, "largest_move_of_a_host_atom_Å": 0.14, "the_cell's_moment_μB": 1, "moment_on_the_guest_μB": 0.01, "highest_filled_orbital": {"eV": -0.08, "percent_on_the_guest": 0}, "lowest_empty_orbital": {"eV": 1.46, "percent_on_the_guest": 0}}, "-2": {"nearest_atoms_Å": {"O": [1.99, 1.99, 1.99, 1.99, 2.0, 2.0]}, "guest_off_its_site_Å": 0.0, "largest_move_of_a_host_atom_Å": 0.11, "the_cell's_moment_μB": 0, "highest_filled_orbital": {"eV": -0.01, "percent_on_the_guest": 0}, "lowest_empty_orbital": {"eV": 5.0, "percent_on_the_guest": 0}}}}, "DD-RSH-CAM": {"moments_and_shares": "Hirshfeld's and Voronoi's, in our DFT code", "nearest_atoms_of_the_replaced_atom_Å": {"O": [1.87, 1.87, 1.87, 1.87, 1.92, 1.92]}, "by_charge": {"0": {"nearest_atoms_Å": {"O": [1.98, 1.98, 1.99, 1.99, 2.02, 2.02]}, "guest_off_its_site_Å": 0.0, "largest_move_of_a_host_atom_Å": 0.15, "the_cell's_moment_μB": 2, "moment_on_the_guest_μB": 0.02, "highest_filled_orbital": {"eV": -0.15, "percent_on_the_guest": 0}, "lowest_empty_orbital": {"eV": 3.79, "percent_on_the_guest": 1}}, "-1": {"nearest_atoms_Å": {"O": [1.94, 1.99, 1.99, 2.0, 2.0, 2.08]}, "guest_off_its_site_Å": 0.08, "largest_move_of_a_host_atom_Å": 0.14, "the_cell's_moment_μB": 1, "moment_on_the_guest_μB": 0.01, "highest_filled_orbital": {"eV": -0.05, "percent_on_the_guest": 0}, "lowest_empty_orbital": {"eV": 3.85, "percent_on_the_guest": 1}}, "-2": {"nearest_atoms_Å": {"O": [1.99, 1.99, 1.99, 1.99, 2.02, 2.02]}, "guest_off_its_site_Å": 0.0, "largest_move_of_a_host_atom_Å": 0.12, "the_cell's_moment_μB": 0, "highest_filled_orbital": {"eV": 0.01, "percent_on_the_guest": 0}, "lowest_empty_orbital": {"eV": 6.53, "percent_on_the_guest": 0}}}}}, "structure": {"host": {"relaxed_in": "r²SCAN", "relaxed_by": "our DFT code", "cell": {"a": 4.412, "c": 2.87}, "sites": [["Ge", "2a", 0, 0, 0], ["O", "4f", 0.3061, 0.3061, 0]], "starting_structure": "a measured one from the Crystallography Open Database"}, "defect_in_r²SCAN": {"supercell_vectors_Å": [[0.0, 8.823, -5.74], [8.823, 0.0, -5.74], [-8.823, 0.0, -5.74]], "the_16_nearest_atoms_from_the_guest_by_charge_Å": {"-1": [["O", 0.86, -0.86, -1.5], ["O", 0.85, -0.85, 1.55], ["O", -1.43, -1.35, 0.04], ["O", -0.91, 0.92, -1.48], ["O", 1.35, 1.43, 0.04], ["O", -0.93, 0.94, 1.57], ["Ge", -0.03, 0.03, -2.81], ["Ge", 0.04, -0.03, 2.94], ["O", 3.03, -1.32, 0.03], ["O", 1.32, -3.03, 0.03], ["Ge", 2.14, -2.14, -1.42], ["Ge", 2.15, -2.14, 1.48], ["O", -3.09, 1.38, 0.05], ["O", -1.38, 3.09, 0.04], ["Ge", 2.16, 2.23, -1.39], ["Ge", -2.23, -2.16, -1.39]], "-2": [["O", -0.89, 0.89, 1.52], ["O", 0.89, -0.89, 1.52], ["O", 0.89, -0.89, -1.52], ["O", -0.89, 0.89, -1.52], ["O", 1.4, 1.4, 0.0], ["O", -1.4, -1.4, 0.0], ["Ge", 0.0, 0.0, 2.83], ["Ge", 0.0, 0.0, -2.83], ["O", 3.07, -1.36, 0.0], ["O", -3.07, 1.36, 0.0], ["O", -1.36, 3.07, 0.0], ["O", 1.36, -3.08, 0.0], ["Ge", -2.18, 2.17, -1.45], ["Ge", 2.17, -2.18, 1.45], ["Ge", -2.18, 2.17, 1.45], ["Ge", 2.17, -2.18, -1.45]]}}}, "notes": {"on all the methods": ["Charges from 0 to −2 were calculated, in a supercell of 96 atoms whose images lie 10.5 Å apart. There, at one mean-value k-point, away from Γ, VASP relaxed 16 defect structures with PBEsol, and then, with r²SCAN, the best at each charge that the defect held. A relaxation stops, often at its first step in the second functional, once it is predicted to gain under 4 meV more in the first or 8 meV in the second (16 after its first step), and that gain is counted. One that runs out of steps may have up to 50 meV left. The size correction (after Kumagai and Oba) uses a static permittivity of 10.5 to 14.3 by axis. Of the structures in PBEsol, 4 began from random distortions, at a charge of −2. Where PBEsol left other forms near the best there, the lowest few were relaxed in r²SCAN too. That stage found no clearly lower state that is counted.", "Only the nearest neighbours are listed, so longer bonds may be left out.", "Every value leaves out spin–orbit coupling, which in r²SCAN hardly changes the host's gap.", "The host was relaxed with its symmetry kept. On a coarser k-mesh that both codes took, VASP's gap with the supercell's PAW files differs from our DFT code's in HSE06 by −0.042 eV (−1.1%), and in DD-RSH-CAM by −0.134 eV (−2.6%). The conduction-band bottom is set by our DFT code's gap, so depths below it from VASP's cells would change by as much against VASP's own.", "DD-RSH-CAM's share of exact exchange comes from the electronic permittivity in r²SCAN, and wasn't made self-consistent. Fitted to the screening in the random-phase approximation on r²SCAN's bands, its inverse range is 1.53 Å⁻¹.", "The search can still miss a lower structure. In 91 settled defects of a random sample, twelve further random starting structures at each charge that they held lowered the least energy at some Fermi level by over 0.1 eV in 11, in r²SCAN's first supercell. The median of those falls was 0.4 eV (17% of the gap), and the largest 1.9 eV. Counting unstable charges too, 27 of 424 states fell by over 0.1 eV. This record's values include no such further random structures.", "To scale any error here, 0.1 eV is 2.7% of this crystal's gap in HSE06. The tests and other runs of ours that the methods' notes cite mostly used earlier builds of the programs."], "on r²SCAN": ["Aligned by the mean electrostatic potential, HSE06's valence-band top lies 0.94 eV below r²SCAN's, and its conduction-band bottom 0.34 eV above r²SCAN's, whose gap is 2.48 eV with the supercell's settings. Unless it is said below, a deep level stays put while those edges move, so its depth changes by that edge's shift.", "With r²SCAN, VASP also relaxed the states that are stable or nearly so in a larger supercell, of 234 atoms whose images lie 13.5 Å apart, and corrected them likewise. That changed their energies by −0.01 eV at −1 with the hole trapped and −0.02 eV at −2. The results include those changes, while the structures and the relaxation that follows a capture are the first cell's. Any other charge takes the change of the nearest one that was repeated without a trapped carrier. Counting from the valence-band top, the first cell alone gave (0/−1) not settled; (−1/−2) at 1.33 eV.", "The level (0/−1) isn't given: a further hole may well be held like the one before it, but this method can't show how deeply. At the level (−1/−2) the hole is localised on a single O (one with 2 Ge and 1 Mg neighbours). Its energy is taken from the orbital that it empties, in the distorted cell with that orbital filled, since r²SCAN would spread it out, and moves with the valence-band top from r²SCAN to HSE06. It isn't known whether the defect can turn positive.", "At a charge of −2, it has 6 O at 1.97 Å, where Ge had 6 O at 1.88 to 1.91 Å. At a charge of −1 the defect has the localised hole. 78% of its orbital is on one O. The O's 2 bonds to Ge, of 1.82 Å, lengthen by 0.12 Å, and its bond to Mg, of 1.97 Å, lengthens by 0.08 Å.", "At a charge of −1 the defect can capture an electron from the conduction-band bottom, which frees 2.43 eV. The atoms then move, by 1.8 amu^½ Å in mass-weighted distance, and give 1.15 eV to phonons, so the emission peaks at 1.28 eV. Of that relaxation, 0.34 eV is the correction for the cell's size, mostly for the ions' polarisation beyond it. The motion and its forces are only those within the cell. By the forces that set off that motion, the phonons' mean energy is 65 meV, and so the Huang–Rhys factor is 18. That makes the band 0.64 eV wide at half its height in the cold, and 0.70 eV at 300 K. The two states' parabolas cross 0.36 eV up, which is the classical barrier to capture without light. Any error in HSE06's gap passes into these energies. Stiff modes rule the phonons' mean energy, so the Huang–Rhys factor is a lower bound. In our tests of an earlier version of this method in GaN, emission peaks were 0.15 to 0.9 eV too low, or 4 to 26% of its gap.", "These further numbers aren't settled. A state at a charge of 0 isn't counted, since this method can't put a further, loosely held hole on the same footing as the trapped first one. If it is counted, then by r²SCAN's own states, at 0, −1 and −2, without the trapped one, (0/−1) lies 0.02 eV above the valence-band top. A carrier in a wide orbital is counted from its band edge there, and moves with it from r²SCAN to HSE06. The energy of so spread a hole depends on the cell. At its one k-point, the perfect crystal's highest filled level lies 0.18 eV below the valence-band top.", "These numbers aren't settled, and are only for information. With the Fermi level at the valence-band top, the formation energy came out at 4.54 eV or less at a charge of 0. A bound isn't a run's energy, but that of the next charge with a weakly bound carrier added.", "O₂ is taken as no richer than at 1000 K and 1 bar, and all else is at 0 K. With the Fermi level less than 0.77 eV below the conduction-band bottom its energy is below zero, so it would form until it had pushed the Fermi level back.", "HSE06 often makes so wide a gap too narrow, by a few tenths of an eV or, in the widest, by over 2 eV, so levels may lie further from one edge or both than is given, and one just inside the true gap may be missed. The edges' error also passes into the formation energies of charged states, and of those with a shallow or localised carrier.", "The chemical potentials rest on energies at 0 K in r²SCAN, by our DFT code, of the elements, the host and any competing phases, each relaxed within its symmetry and searched for lower magnetic states in small cells. Those phases were picked from lists of known and predicted crystals by earlier calculations and learned potentials' estimates, so one may have been missed. Unmeasured cells that seem to be only the host with a little of the guest weren't counted."], "on HSE06": ["Our DFT code then relaxed the perfect cell and six of the defect's structures in HSE06, on the same lattice. The perfect cell's atoms moved by up to 0.01 Å, which gained 0.04 eV, and the defect's structures were given the same moves beforehand. The valence-band top and the gap of 3.78 eV are HSE06's by our DFT code for the crystal's own cell, whose atoms were relaxed likewise, but on a k-mesh and with its symmetry kept. That widened the gap by 0.02 eV.", "At each structure's end our DFT code searched for a lower electronic state, with the net spin free. The atoms were held in that search, so it can miss a state that is lower only once they have moved. At a charge of 0 the state that counts is that search's, with opposed moments and no net spin, and lies 0.69 eV below the state with no net spin from which the search began, which is part of its gain on relaxing.", "At a charge of 0 the defect was also relaxed from the structure and spin that it has in DD-RSH-CAM, which gave no clearly lower state that it holds tightly. At a charge of −1 the defect was also relaxed from the structure and spin that it has in DD-RSH-CAM, which gave no clearly lower state that it holds tightly.", "With r²SCAN, VASP also relaxed the states that are stable or nearly so in a larger supercell, of 234 atoms whose images lie 13.5 Å apart, and corrected them likewise. That changed their energies by −0.01 eV at −1 and −0.02 eV at −2. HSE06 wasn't run in that cell, and its energies at those charges are given the same changes. Any other charge takes the change of the nearest one that was repeated without a trapped carrier. Where its own hole is spread and not trapped, that state takes the change of the one without it.", "As the Fermi level rises through the gap, the defect's charge goes from 0 to −1, then −2. (0/−1) lies 0.50 eV above the valence-band top and 3.28 eV below the conduction-band bottom. (−1/−2) lies 0.81 eV above the valence-band top and 2.97 eV below the conduction-band bottom. No positive state was found to be stable in the gap.", "Counting from the valence-band top, the study from r²SCAN's energies, in HSE06's gap of 3.76 eV on r²SCAN's structure, has (0/−1) not settled; (−1/−2) at 1.32 eV. That study's energy at a charge of −1 isn't plain r²SCAN's, whose self-interaction tends to spread a carrier. The trapped hole's energy is taken from its orbital, as calculated in the same structure without that carrier.", "At a charge of −2, it has 6 O at 1.99 Å, where Ge had 6 O at 1.87 to 1.92 Å. At a charge of −1, with one unpaired electron and 78% of the atoms' spin on one O, it has 6 O at 1.94 to 2.06 Å, where Ge had 6 O at 1.87 to 1.92 Å. At a charge of 0, it has 6 O at 1.97 to 2.02 Å, where Ge had 6 O at 1.87 to 1.92 Å.", "The defect's own relaxation in HSE06 gained 0.72 eV at 0, 0.04 eV at −1 and 0.03 eV at −2. With self-interaction taken out, the study in r²SCAN traps a hole 1.32 eV from the valence-band top, at a charge of −1. Methods can differ by half an eV or more on such a carrier, even on one structure.", "At a charge of −1 the defect can capture an electron from the conduction-band bottom, which frees 2.97 eV. The atoms then move, by 2.1 amu^½ Å in mass-weighted distance, and give 1.34 eV to phonons, so the emission peaks at 1.63 eV. Of that relaxation, 0.36 eV is the correction for the cell's size, mostly for the ions' polarisation beyond it. The motion and its forces are only those within the cell. By the forces that set off that motion, the phonons' mean energy is 62 meV, and so the Huang–Rhys factor is 22. That makes the band 0.68 eV wide at half its height in the cold, and 0.74 eV at 300 K. The two states' parabolas cross 0.49 eV up, which is the classical barrier to capture without light. Any error in HSE06's gap passes into these energies. Stiff modes rule the phonons' mean energy, so the Huang–Rhys factor is a lower bound. This hybrid's light, as it's calculated here, wasn't checked against measurement.", "No run was made at a positive charge, since the search stops where PBEsol shows no level of the defect's own for more holes, so such a state isn't ruled out.", "HSE06 often makes so wide a gap too narrow, by a few tenths of an eV or, in the widest, by over 2 eV, so levels may lie further from one edge or both than is given, and one just inside the true gap may be missed.", "The search can miss holes that are trapped on separate anions, and the hybrid was given a further start for them only where its notes say so, on one choice of atoms. So a state with several holes may lie lower than any here, by some tenths of an eV or more, which would move or add levels on the valence band's side.", "This Mg has no valence electron left to give once the defect's charge is −2, so at 0 the further holes are on the host's atoms."], "on DD-RSH-CAM": ["Our DFT code then relaxed the perfect cell and five of the defect's structures in DD-RSH-CAM, on the same lattice. The perfect cell's atoms moved by up to 0.01 Å, which gained 0.12 eV, and the defect's structures were given the same moves beforehand. The valence-band top and the gap of 5.19 eV are DD-RSH-CAM's by our DFT code for the crystal's own cell, whose atoms were relaxed likewise, but on a k-mesh and with its symmetry kept. That widened the gap by 0.04 eV. DD-RSH-CAM's share of exact exchange falls from 100% at short range to 25% at long range, which is the inverse of the crystal's electronic permittivity, and is half way between at 0.3 Å.", "At each structure's end our DFT code searched for a lower electronic state, with the net spin free. The atoms were held in that search, so it can miss a state that is lower only once they have moved. At a charge of 0 the state that counts is that search's, with two unpaired electrons, and lies 2.38 eV below the state with no net spin from which the search began, which is part of its gain on relaxing.", "At a charge of 0 the defect was also relaxed from the structure and spin that it has in HSE06, which gave no clearly lower state that it holds tightly.", "With r²SCAN, VASP also relaxed the states that are stable or nearly so in a larger supercell, of 234 atoms whose images lie 13.5 Å apart, and corrected them likewise. That changed their energies by −0.01 eV at −1 and −0.02 eV at −2. DD-RSH-CAM wasn't run in that cell, and its energies at those charges are given the same changes. Any other charge takes the change of the nearest one that was repeated without a trapped carrier. Where its own hole is spread and not trapped, that state takes the change of the one without it.", "As the Fermi level rises through the gap, the defect's charge goes from 0 to −1, then −2. (0/−1) lies 1.71 eV above the valence-band top and 3.48 eV below the conduction-band bottom. (−1/−2) lies 2.04 eV above the valence-band top and 3.16 eV below the conduction-band bottom. No positive state was found to be stable in the gap.", "Counting from the valence-band top, the study from r²SCAN's energies, in HSE06's gap of 3.8 eV, has (0/−1) not settled; (−1/−2) at 1.32 eV. That puts (−1/−2) 2.43 eV below HSE06's conduction-band bottom. That study's energy at a charge of −1 isn't plain r²SCAN's, whose self-interaction tends to spread a carrier. The trapped hole's energy is taken from its orbital, as calculated in the same structure without that carrier.", "At a charge of −2, it has 6 O at 2.00 Å, where Ge had 6 O at 1.87 to 1.92 Å. At a charge of −1, with one unpaired electron and 86% of the atoms' spin on one O, it has 6 O at 1.94 to 2.08 Å, where Ge had 6 O at 1.87 to 1.92 Å. At a charge of 0, with two unpaired electrons and 85% of the atoms' spin on two O, it has 6 O at 1.98 to 2.02 Å, where Ge had 6 O at 1.87 to 1.92 Å.", "The defect's own relaxation in DD-RSH-CAM gained 2.43 eV at 0, 0.95 eV at −1 and 0.07 eV at −2. With self-interaction taken out, the study in r²SCAN traps a hole 1.32 eV from the valence-band top, at a charge of −1. Methods can differ by half an eV or more on such a carrier, even on one structure.", "At a charge of −1 the defect can capture an electron from the conduction-band bottom, which frees 3.16 eV. The atoms then move, by 2.3 amu^½ Å in mass-weighted distance, and give 1.52 eV to phonons, so the emission peaks at 1.64 eV. Of that relaxation, 0.38 eV is the correction for the cell's size, mostly for the ions' polarisation beyond it. The motion and its forces are only those within the cell. By the forces that set off that motion, the phonons' mean energy is 61 meV, and so the Huang–Rhys factor is 25. That makes the band 0.72 eV wide at half its height in the cold, and 0.79 eV at 300 K. The two states' parabolas cross 0.44 eV up, which is the classical barrier to capture without light. Any error in DD-RSH-CAM's gap passes into these energies. Stiff modes rule the phonons' mean energy, so the Huang–Rhys factor is a lower bound. This hybrid's light, as it's calculated here, wasn't checked against measurement.", "No run was made at a positive charge, since the search stops where PBEsol shows no level of the defect's own for more holes, so such a state isn't ruled out.", "In our tests on oxides of Zn, Cd or main-group metals, DD-RSH-CAM's gap was usually wider than the measured one, in nine of them by 0.7 eV on average. So this gap may be too wide, and levels may lie nearer one edge or both than is given.", "The search can miss holes that are trapped on separate anions, and the hybrid was given a further start for them only where its notes say so, on one choice of atoms. So a state with several holes may lie lower than any here, by some tenths of an eV or more, which would move or add levels on the valence band's side."]}, "run_times": ["HSE06 single point, with a search for lower states, in our DFT code, 2 runs (96 atoms): 416 to 423 s each on 8 vCPUs (AMD EPYC, Intel Xeon).", "HSE06 relaxation, with a search for lower states, in our DFT code, 7 runs (96 atoms): 281 to 8,205 s each on 8 vCPUs (AMD EPYC, Intel Xeon).", "HSE06 band edges of the host in our DFT code (6 atoms): 5 s on 16 vCPUs (AMD EPYC).", "HSE06 relaxation of the host's own cell in our DFT code (6 atoms): 18 s on 8 vCPUs (AMD EPYC).", "HSE06 band edges of the host in our DFT code (6 atoms): 11 s on 8 vCPUs (AMD EPYC).", "DD-RSH-CAM single point, with a search for lower states, in our DFT code, 2 runs (96 atoms): 421 to 775 s each on 8 vCPUs (AMD EPYC, Intel Xeon).", "DD-RSH-CAM relaxation, with a search for lower states, in our DFT code, 6 runs (96 atoms): 439 to 6,073 s each on 8 vCPUs (Intel Xeon).", "DD-RSH-CAM band edges of the host in our DFT code (6 atoms): 8 s on 16 vCPUs (AMD EPYC).", "DD-RSH-CAM relaxation of the host's own cell in our DFT code (6 atoms): 23 s on 8 vCPUs (AMD EPYC).", "DD-RSH-CAM band edges of the host in our DFT code (6 atoms): 26 s on 8 vCPUs (AMD EPYC).", "HSE06 single point of a reference in our DFT code, 2 runs (2 atoms): 20 to 24 s each on 8 vCPUs (AMD EPYC).", "r²SCAN single point, with a search for lower states, in our DFT code, 3 runs (96 atoms): 75 to 431 s each on 8 vCPUs (AMD EPYC, Intel Xeon).", "r²SCAN single point of a reference in our DFT code, 2 runs (2 atoms): 4 s each on 8 vCPUs (AMD EPYC)."]}